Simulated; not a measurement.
{"formula": "MgPd6Pt2", "space_group": "P4_2/mnm", "property": "plasma frequency and Fermi velocity", "method": {"name": "r²SCAN", "program": "The DFT code and BoltzTraP2 26.3.1", "known_error": "In our tests on 28 metals, its plasma frequencies missed the measured ones by 13% in the median and were mostly too high, most of all in the magnets Fe and FeSn, at 1.7 and 2.6 times the measured."}, "notes": ["BoltzTraP2 interpolated the bands from 1290 irreducible k-points. The sums over the Fermi surface are at 300 K, without spin–orbit coupling. The plasma frequency is Drude's, unscreened. All electrons are taken to have one mean free path λ, which isn't calculated. Correlations that make electrons heavier are left out."], "values": {"plasma_frequency_eV": 4.48, "rms_fermi_velocity_1e5_m_per_s": 3.18, "resistivity_times_mean_free_path_1e-16_ohm_m2": 9.55, "lowest_plasma_frequency_eV": 4.34, "highest_plasma_frequency_eV": 4.55, "resistivity_times_mean_free_path_along_best_axis_1e-16_ohm_m2": 9.09, "resistivity_times_mean_free_path_along_worst_axis_1e-16_ohm_m2": 10.6}, "structure": {"cell": {"a": 8.299, "c": 3.929}, "sites": [["Mg", "2a", 0, 0, 0], ["Pd", "4f", 0.3376, 0.3376, 0], ["Pd", "8i", 0.0039, 0.3315, 0], ["Pt", "4g", 0.3315, 0.6685, 0]], "relaxed_in": "r²SCAN", "starting_structure": "a calculated one from the Alexandria database"}, "ground_state": {"method": "r²SCAN", "program": "dft", "energy_above_hull_meV_per_atom": 16, "magnetic_order": "none"}, "notes_on_the_results": {"notes": ["The plasma frequency is 4.55 eV in the ab plane and 4.34 along c, with a root mean square of 4.48. On their own k-mesh, these sums have 1.14 states per eV and atom at the Fermi level.", "The resistivity times λ is 9.09 × 10⁻¹⁶ Ω m² in the ab plane and 10.6 along c, with a harmonic mean of 9.55."]}, "run_times": {"this_property": ["r²SCAN single point with band energies, 11 runs (18 atoms, 160 k-points): from 13 s (bands at 96 k-points) to 1.8 min (bands at 320 k-points) on 16 vCPUs, summing to 6.4 min.", "BoltzTraP2, band interpolation and Boltzmann transport, 5 runs (18 atoms, 15 bands): from 5 s (42 irreducible k-points) to 19 s (1,290 irreducible k-points) on 4 vCPUs (Intel Xeon), summing to 52 s.", "Together these used 1.8 vCPU-hours."]}}